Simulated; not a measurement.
{"formula": "Ni2Rh", "space_group": "P2_1/m", "property": "electric field gradients and quadrupole couplings", "method": {"name": "r²SCAN", "program": "our DFT code", "known_error": "In our tests on 74 crystals, none a known magnet or with a U, 83 quadrupole couplings lay typically 10% from the measured ones, but small ones can be far off, and in four salts with nearly degenerate d orbitals Fe's Mössbauer splittings were mostly 1.6 to 3 times too large."}, "notes": ["The gradients are for atoms at rest. Vzz is the tensor's principal value of largest size. A coupling is the size of eQVzz/h, for the isotope's tabulated quadrupole moment Q (Stone, IAEA, INDC(NDS)-0833, 2021). A site's number counts its element's sites in the structure's order.", "The gradients are those of the magnetic state, whose order, uneven filling of the orbitals or slight distortion can give a site a gradient or an asymmetry that the structure's symmetry forbids. Where it makes a site's atoms differ, the largest is given. An NQR line leaves out the hyperfine field of that order, which would split it.", "The remaining notes are on the crystal's structure and ground state.", "r²SCAN can give a metal moments that are too large, or that the real one lacks, and can choose the wrong order."], "caution": "Some of these results are doubtful; see the notes after them.", "values": {"sites": {"Ni1": {"Vzz_1e21_V_per_m2": -0.75, "asymmetry": 0.02, "Vzz_axis": "at 32° to its shortest bond (to Ni)", "isotope": "61Ni", "quadrupole_coupling_size_MHz": 2.92, "highest_NQR_line_MHz": 1.46}, "Ni2": {"Vzz_1e21_V_per_m2": 0.39, "asymmetry": 0.03, "Vzz_axis": "along its bonds to Ni and Rh", "isotope": "61Ni", "quadrupole_coupling_size_MHz": 1.52, "highest_NQR_line_MHz": 0.759}, "Rh": {"Vzz_1e21_V_per_m2": null}}}, "structure": {"cell": {"a": 4.395, "b": 2.591, "c": 6.245, "beta": 90.49}, "sites": [["Ni", "2e", 0.0833, 0.25, 0.1677], ["Ni", "2e", 0.7585, 0.25, 0.5064], ["Rh", "2e", 0.4111, 0.25, 0.8245]], "relaxed_in": "r²SCAN", "starting_structure": "a calculated one from the Alexandria database"}, "ground_state": {"method": "r²SCAN", "program": "our DFT code", "energy_above_hull_meV_per_atom": 24, "magnetic_order": "ferromagnetic"}, "notes_on_the_results": {"notes": ["In 10²¹ V/m², Vzz comes out as +0.19 (asymmetry 0.22) at Rh. That isn't given as a value, since it changes much with the k-points.", "By Löwdin's projections, Ni1's d orbitals hold 8.74 electrons, and dxy + dx²−y² − (dxz + dyz)/2 − dz² is −0.05, with z along the axis of Vzz; Ni2's d orbitals hold 8.74 electrons, and dxy + dx²−y² − (dxz + dyz)/2 − dz² is +0.04, with z along the axis of Vzz. These counts move charge from anions to cations, so they compare only between sites with like neighbours, and to about 0.03 electron. A positive imbalance makes Vzz more positive, but uneven p orbitals, which aren't counted, often outweigh it.", "The gradient at Ni1 and Ni2 is less sure than the known error says. In our repeats of gradients over 0.3 × 10²¹ V/m² that passed our other checks, our DFT code's and VASP's sizes differed by over a quarter at 17 of 48 sites of Ni and 12 of 44 of Ir, against 4% of all others.", "The remaining notes are on the crystal's structure and ground state.", "Another structure of this formula, one from Alexandria in space group C2/c, lies 21 meV per atom below the crystal.", "The ground state leaves out spin–orbit coupling, which is strong on Rh, and can change or remove the moments, and with them the order and any gap."]}, "run_times": {"this_property": ["Our DFT code, r²SCAN single point with electric field gradients, 2 runs (6 atoms, spin-polarised): 79 s (2,400 k-points) and 3.2 min (5,544 k-points) on 16 vCPUs (Intel Xeon).", "Our DFT code, r²SCAN single point (6 atoms, 1,200 k-points, spin-polarised): 67 s on 16 vCPUs (Intel Xeon).", "Together these used 90 vCPU-minutes."]}}